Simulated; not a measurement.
{"series": "A free film of antipolar orthorhombic (Pbca) HfO2 with (010) faces, 6 layers of cations thick, at its crystal's own lattice, with both faces ended alike", "what_changes": "the ending", "about": "These values are gathered from the members' own records, and the series may have further members that aren't given here. A pair of members is compared in the methods that have both. The methods disagree on it if two put it in opposite orders, each by more than any stated margin, and it's otherwise too close to tell if one is within that margin. Signs are counted likewise. A percentage is null where the mean size is within the margin. Agreement between methods doesn't show that they're right.", "quantities": [{"quantity": "the film's gap, in eV", "methods_and_checks": [{"for": ["bare"], "about": "Single points, in VASP unless another code is named, on r²SCAN+rVV10 structures that the learned potential PET-MAD searched, at 0 K with static nuclei. One-shot HSE06 is HSE06's energy and levels on r²SCAN+rVV10's orbitals, without self-consistency. The crystals' ionisation energies in HSE06, one-shot or self-consistent, against 9 from photoemission on oxides and GaN: 7% off on average (our mark is 10%), and 3 are too large in size; the changes between them are 71% off (mark 50%), and 24 of 27 go the right way. This missed our marks. A search with twice the effort, from another seed, found a lower form, by over 0.02 J/m², in 0 of 40 bare films that keep their phase. The largest gain was 0.00 J/m², or 0% of their mean surface energy. The records give the forms so found, but a film with no such start may have missed as much. One-shot gaps are wider than self-consistent ones by 10% in TiO2, 32% in CeO2, and within 5% of them in our other compounds that had both."}, {"for": ["2 × (H2O taken up) on each face", "5 × (H2O taken up) on each face", "2 × (HF taken up) on each face", "2 × (O replaced by NH) on each face"], "about": "Single points, in VASP unless another code is named, on r²SCAN+rVV10 structures that the learned potential PET-MAD searched, at 0 K with static nuclei. One-shot HSE06 is HSE06's energy and levels on r²SCAN+rVV10's orbitals, without self-consistency. The crystals' ionisation energies in HSE06, one-shot or self-consistent, against 9 from photoemission on oxides and GaN: 7% off on average (our mark is 10%), and 3 are too large in size; the changes between them are 71% off (mark 50%), and 24 of 27 go the right way. This missed our marks. A search with twice the effort, from another seed, found a lower form, by over 0.02 J/m², in 3 of 34 films with an ending or moved ions that keep their phase. The largest gain was 0.09 J/m², or 8% of their mean surface energy. The records give the forms so found, but a film with no such start may have missed as much. With hydrogen on the faces, the levels depend on which of several nearly tied arrangements is lowest. In 33 of our first 94 watered films with several forms, those within 0.1 eV of each other differed by over 0.5 eV in the vacuum's step, and by up to 1.9 eV, or 30% of an ionisation energy. One-shot gaps are wider than self-consistent ones by 10% in TiO2, 32% in CeO2, and within 5% of them in our other compounds that had both."}, {"for": ["2 × (O replaced by 2 F) on each face"], "about": "Single points, in VASP unless another code is named, on r²SCAN+rVV10 structures that the learned potential PET-MAD searched, at 0 K with static nuclei. One-shot HSE06 is HSE06's energy and levels on r²SCAN+rVV10's orbitals, without self-consistency. The crystals' ionisation energies in HSE06, one-shot or self-consistent, against 9 from photoemission on oxides and GaN: 7% off on average (our mark is 10%), and 3 are too large in size; the changes between them are 71% off (mark 50%), and 24 of 27 go the right way. This missed our marks. A search with twice the effort, from another seed, found a lower form, by over 0.02 J/m², in 3 of 34 films with an ending or moved ions that keep their phase. The largest gain was 0.09 J/m², or 8% of their mean surface energy. The records give the forms so found, but a film with no such start may have missed as much. One-shot gaps are wider than self-consistent ones by 10% in TiO2, 32% in CeO2, and within 5% of them in our other compounds that had both."}], "members": [{"member": "bare", "note": "A film that we count as having left this phase is 0.07 J/m² lower in r²SCAN+rVV10.", "r²SCAN+rVV10": 3.99, "one-shot HSE06": 5.26}, {"member": "2 × (H2O taken up) on each face", "note": "The bare film that its change counts from is only metastable, 0.07 J/m² over one that has left the phase, in r²SCAN+rVV10.", "r²SCAN+rVV10": 4.79, "one-shot HSE06": 6.04}, {"member": "5 × (H2O taken up) on each face", "note": "The bare film that its change counts from is only metastable, 0.07 J/m² over one that has left the phase, in r²SCAN+rVV10. Some of its molecules are on no cation, and its levels depend on how those are turned, so they aren't compared."}, {"member": "2 × (HF taken up) on each face", "note": "The bare film that its change counts from is only metastable, 0.07 J/m² over one that has left the phase, in r²SCAN+rVV10.", "r²SCAN+rVV10": 4.79, "one-shot HSE06": 6.04}, {"member": "2 × (O replaced by 2 F) on each face", "note": "The bare film that its change counts from is only metastable, 0.07 J/m² over one that has left the phase, in r²SCAN+rVV10.", "r²SCAN+rVV10": 4.81, "one-shot HSE06": 6.06}, {"member": "2 × (O replaced by NH) on each face", "note": "The bare film that its change counts from is only metastable, 0.07 J/m² over one that has left the phase, in r²SCAN+rVV10.", "r²SCAN+rVV10": 3.99, "one-shot HSE06": 5.1}], "agreement": {"margin": 0.05, "one-shot HSE06 against r²SCAN+rVV10": {"on_each_member's_sign": {"agree": 5, "disagree": 0}, "on_each_pair's_order": {"agree": 6, "disagree": 0, "too_close_to_tell": 4}, "mean_difference": 1.23, "mean_absolute_difference_as_percent_of_the_mean_size": 27.4, "mean_absolute_difference_in_changes_between_members_as_percent_of_their_mean_size": 13.1}}}, {"quantity": "the crystal's ionisation energy through the film's faces, as their mean, in eV", "methods_and_checks": [{"for": ["bare"], "about": "Single points, in VASP unless another code is named, on r²SCAN+rVV10 structures that the learned potential PET-MAD searched, at 0 K with static nuclei. One-shot HSE06 is HSE06's energy and levels on r²SCAN+rVV10's orbitals, without self-consistency. The crystals' ionisation energies in HSE06, one-shot or self-consistent, against 9 from photoemission on oxides and GaN: 7% off on average (our mark is 10%), and 3 are too large in size; the changes between them are 71% off (mark 50%), and 24 of 27 go the right way. This missed our marks. A search with twice the effort, from another seed, found a lower form, by over 0.02 J/m², in 0 of 40 bare films that keep their phase. The largest gain was 0.00 J/m², or 0% of their mean surface energy. The records give the forms so found, but a film with no such start may have missed as much. One-shot gaps are wider than self-consistent ones by 10% in TiO2, 32% in CeO2, and within 5% of them in our other compounds that had both."}, {"for": ["2 × (H2O taken up) on each face", "5 × (H2O taken up) on each face", "2 × (HF taken up) on each face", "2 × (O replaced by NH) on each face"], "about": "Single points, in VASP unless another code is named, on r²SCAN+rVV10 structures that the learned potential PET-MAD searched, at 0 K with static nuclei. One-shot HSE06 is HSE06's energy and levels on r²SCAN+rVV10's orbitals, without self-consistency. The crystals' ionisation energies in HSE06, one-shot or self-consistent, against 9 from photoemission on oxides and GaN: 7% off on average (our mark is 10%), and 3 are too large in size; the changes between them are 71% off (mark 50%), and 24 of 27 go the right way. This missed our marks. A search with twice the effort, from another seed, found a lower form, by over 0.02 J/m², in 3 of 34 films with an ending or moved ions that keep their phase. The largest gain was 0.09 J/m², or 8% of their mean surface energy. The records give the forms so found, but a film with no such start may have missed as much. With hydrogen on the faces, the levels depend on which of several nearly tied arrangements is lowest. In 33 of our first 94 watered films with several forms, those within 0.1 eV of each other differed by over 0.5 eV in the vacuum's step, and by up to 1.9 eV, or 30% of an ionisation energy. One-shot gaps are wider than self-consistent ones by 10% in TiO2, 32% in CeO2, and within 5% of them in our other compounds that had both."}, {"for": ["2 × (O replaced by 2 F) on each face"], "about": "Single points, in VASP unless another code is named, on r²SCAN+rVV10 structures that the learned potential PET-MAD searched, at 0 K with static nuclei. One-shot HSE06 is HSE06's energy and levels on r²SCAN+rVV10's orbitals, without self-consistency. The crystals' ionisation energies in HSE06, one-shot or self-consistent, against 9 from photoemission on oxides and GaN: 7% off on average (our mark is 10%), and 3 are too large in size; the changes between them are 71% off (mark 50%), and 24 of 27 go the right way. This missed our marks. A search with twice the effort, from another seed, found a lower form, by over 0.02 J/m², in 3 of 34 films with an ending or moved ions that keep their phase. The largest gain was 0.09 J/m², or 8% of their mean surface energy. The records give the forms so found, but a film with no such start may have missed as much. One-shot gaps are wider than self-consistent ones by 10% in TiO2, 32% in CeO2, and within 5% of them in our other compounds that had both."}], "members": [{"member": "bare", "note": "A film that we count as having left this phase is 0.07 J/m² lower in r²SCAN+rVV10.", "r²SCAN+rVV10": 9.29, "one-shot HSE06": 10.05}, {"member": "2 × (H2O taken up) on each face", "note": "The bare film that its change counts from is only metastable, 0.07 J/m² over one that has left the phase, in r²SCAN+rVV10.", "r²SCAN+rVV10": 7.21, "one-shot HSE06": 7.97}, {"member": "5 × (H2O taken up) on each face", "note": "The bare film that its change counts from is only metastable, 0.07 J/m² over one that has left the phase, in r²SCAN+rVV10. Some of its molecules are on no cation, and its levels depend on how those are turned, so they aren't compared."}, {"member": "2 × (HF taken up) on each face", "note": "The bare film that its change counts from is only metastable, 0.07 J/m² over one that has left the phase, in r²SCAN+rVV10.", "r²SCAN+rVV10": 7.86, "one-shot HSE06": 8.61}, {"member": "2 × (O replaced by 2 F) on each face", "note": "The bare film that its change counts from is only metastable, 0.07 J/m² over one that has left the phase, in r²SCAN+rVV10.", "r²SCAN+rVV10": 8.37, "one-shot HSE06": 9.13}, {"member": "2 × (O replaced by NH) on each face", "note": "The bare film that its change counts from is only metastable, 0.07 J/m² over one that has left the phase, in r²SCAN+rVV10.", "r²SCAN+rVV10": 7.94, "one-shot HSE06": 8.7}], "agreement": {"margin": 0.05, "one-shot HSE06 against r²SCAN+rVV10": {"on_each_member's_sign": {"agree": 5, "disagree": 0}, "on_each_pair's_order": {"agree": 10, "disagree": 0}, "mean_difference": 0.758, "mean_absolute_difference_as_percent_of_the_mean_size": 9.3, "mean_absolute_difference_in_changes_between_members_as_percent_of_their_mean_size": 0.4}}}, {"quantity": "the mean surface stress, in N/m", "methods_and_checks": [{"for": ["bare"], "about": "Single points, in VASP unless another code is named, on r²SCAN+rVV10 structures that the learned potential PET-MAD searched, at 0 K with static nuclei. One-shot HSE06 is HSE06's energy and levels on r²SCAN+rVV10's orbitals, without self-consistency. It hasn't been checked against measurements. A search with twice the effort, from another seed, found a lower form, by over 0.02 J/m², in 0 of 40 bare films that keep their phase. The largest gain was 0.00 J/m², or 0% of their mean surface energy. The records give the forms so found, but a film with no such start may have missed as much."}, {"for": ["2 × (H2O taken up) on each face", "5 × (H2O taken up) on each face", "2 × (HF taken up) on each face", "2 × (O replaced by 2 F) on each face", "2 × (O replaced by NH) on each face"], "about": "Single points, in VASP unless another code is named, on r²SCAN+rVV10 structures that the learned potential PET-MAD searched, at 0 K with static nuclei. One-shot HSE06 is HSE06's energy and levels on r²SCAN+rVV10's orbitals, without self-consistency. It hasn't been checked against measurements. A search with twice the effort, from another seed, found a lower form, by over 0.02 J/m², in 3 of 34 films with an ending or moved ions that keep their phase. The largest gain was 0.09 J/m², or 8% of their mean surface energy. The records give the forms so found, but a film with no such start may have missed as much."}], "members": [{"member": "bare", "note": "A film that we count as having left this phase is 0.07 J/m² lower in r²SCAN+rVV10.", "r²SCAN+rVV10": -3.43}, {"member": "2 × (H2O taken up) on each face", "note": "The bare film that its change counts from is only metastable, 0.07 J/m² over one that has left the phase, in r²SCAN+rVV10.", "r²SCAN+rVV10": -0.63}, {"member": "5 × (H2O taken up) on each face", "note": "The bare film that its change counts from is only metastable, 0.07 J/m² over one that has left the phase, in r²SCAN+rVV10. Some of its molecules are on no cation, and its levels depend on how those are turned, so they aren't compared.", "r²SCAN+rVV10": -1.31}, {"member": "2 × (HF taken up) on each face", "note": "The bare film that its change counts from is only metastable, 0.07 J/m² over one that has left the phase, in r²SCAN+rVV10.", "r²SCAN+rVV10": -0.05}, {"member": "2 × (O replaced by 2 F) on each face", "note": "The bare film that its change counts from is only metastable, 0.07 J/m² over one that has left the phase, in r²SCAN+rVV10.", "r²SCAN+rVV10": -0.2}, {"member": "2 × (O replaced by NH) on each face", "note": "The bare film that its change counts from is only metastable, 0.07 J/m² over one that has left the phase, in r²SCAN+rVV10.", "r²SCAN+rVV10": -4.08}]}, {"quantity": "the mean surface energy of its two faces, against free H2O at 0 K, in J/m²", "methods_and_checks": ["Single points, in VASP unless another code is named, on r²SCAN+rVV10 structures that the learned potential PET-MAD searched, at 0 K with static nuclei. One-shot HSE06 is HSE06's energy and levels on r²SCAN+rVV10's orbitals, without self-consistency. r²SCAN+rVV10's adsorption energies of water, with no vibrations, against 10 heats measured on oxides' powders: 39% off on average (our mark is 25%), and 10 are too large in size; the changes between them are 59% off (mark 50%), and 26 of 33 go the right way. This missed our marks. r²SCAN+rVV10's adsorption energies of water and ammonia, with no vibrations, against 6 from thermal desorption off single faces of TiO2 and MgO: 24% off on average (our mark is 25%), and 5 are too large in size; the changes between them are 40% off (mark 50%), and 6 of 6 go the right way. This met our marks. r²SCAN+rVV10's surface energies with water, against 7 measured on powders: 62% off on average (our mark is 25%), and 0 are too large in size; the changes between them are 92% off (mark 50%), and 13 of 17 go the right way. This missed our marks. A search with twice the effort, from another seed, found a lower form, by over 0.02 J/m², in 3 of 34 films with an ending or moved ions that keep their phase. The largest gain was 0.09 J/m², or 8% of their mean surface energy. The records give the forms so found, but a film with no such start may have missed as much."], "members": [{"member": "2 × (H2O taken up) on each face", "note": "The bare film that its change counts from is only metastable, 0.07 J/m² over one that has left the phase, in r²SCAN+rVV10.", "r²SCAN+rVV10": 0.599, "r²SCAN": 0.443, "PBEsol": 0.41, "LDA": 0.364, "one-shot HSE06": 0.421}, {"member": "5 × (H2O taken up) on each face", "note": "The bare film that its change counts from is only metastable, 0.07 J/m² over one that has left the phase, in r²SCAN+rVV10. Some of its molecules are on no cation, and its levels depend on how those are turned, so they aren't compared.", "r²SCAN+rVV10": -0.284, "r²SCAN": -0.299, "PBEsol": -0.321, "LDA": -0.724, "one-shot HSE06": -0.136}], "agreement": {"margin": 0.02, "all methods": {"on_each_member's_sign": {"agree": 2, "disagree": 0}, "on_each_pair's_order": {"agree": 1, "disagree": 0}}, "r²SCAN against r²SCAN+rVV10": {"on_each_member's_sign": {"agree": 2, "disagree": 0}, "on_each_pair's_order": {"agree": 1, "disagree": 0}, "mean_difference": -0.0855, "mean_absolute_difference_as_percent_of_the_mean_size": 19.4, "mean_absolute_difference_in_changes_between_members_as_percent_of_their_mean_size": 16.0}, "PBEsol against r²SCAN+rVV10": {"on_each_member's_sign": {"agree": 2, "disagree": 0}, "on_each_pair's_order": {"agree": 1, "disagree": 0}, "mean_difference": -0.113, "mean_absolute_difference_as_percent_of_the_mean_size": 25.6, "mean_absolute_difference_in_changes_between_members_as_percent_of_their_mean_size": 17.2}, "LDA against r²SCAN+rVV10": {"on_each_member's_sign": {"agree": 2, "disagree": 0}, "on_each_pair's_order": {"agree": 1, "disagree": 0}, "mean_difference": -0.338, "mean_absolute_difference_as_percent_of_the_mean_size": 76.4, "mean_absolute_difference_in_changes_between_members_as_percent_of_their_mean_size": 23.2}, "one-shot HSE06 against r²SCAN+rVV10": {"on_each_member's_sign": {"agree": 2, "disagree": 0}, "on_each_pair's_order": {"agree": 1, "disagree": 0}, "mean_difference": -0.015, "mean_absolute_difference_as_percent_of_the_mean_size": 36.9, "mean_absolute_difference_in_changes_between_members_as_percent_of_their_mean_size": 36.9}}}, {"quantity": "the film's energy over the compound's usual crystal, against free H2O at 0 K, in meV per cation", "methods_and_checks": ["Single points, in VASP unless another code is named, on r²SCAN+rVV10 structures that the learned potential PET-MAD searched, at 0 K with static nuclei. One-shot HSE06 is HSE06's energy and levels on r²SCAN+rVV10's orbitals, without self-consistency. r²SCAN+rVV10's adsorption energies of water, with no vibrations, against 10 heats measured on oxides' powders: 39% off on average (our mark is 25%), and 10 are too large in size; the changes between them are 59% off (mark 50%), and 26 of 33 go the right way. This missed our marks. r²SCAN+rVV10's adsorption energies of water and ammonia, with no vibrations, against 6 from thermal desorption off single faces of TiO2 and MgO: 24% off on average (our mark is 25%), and 5 are too large in size; the changes between them are 40% off (mark 50%), and 6 of 6 go the right way. This met our marks. r²SCAN+rVV10's surface energies with water, against 7 measured on powders: 62% off on average (our mark is 25%), and 0 are too large in size; the changes between them are 92% off (mark 50%), and 13 of 17 go the right way. This missed our marks. A search with twice the effort, from another seed, found a lower form, by over 0.02 J/m², in 3 of 34 films with an ending or moved ions that keep their phase. The largest gain was 0.09 J/m², or 8% of their mean surface energy. The records give the forms so found, but a film with no such start may have missed as much."], "members": [{"member": "2 × (H2O taken up) on each face", "note": "The bare film that its change counts from is only metastable, 0.07 J/m² over one that has left the phase, in r²SCAN+rVV10.", "r²SCAN+rVV10": 180.7, "r²SCAN": 160.1, "PBEsol": 149.7, "LDA": 124.2, "one-shot HSE06": 167.0}, {"member": "5 × (H2O taken up) on each face", "note": "The bare film that its change counts from is only metastable, 0.07 J/m² over one that has left the phase, in r²SCAN+rVV10. Some of its molecules are on no cation, and its levels depend on how those are turned, so they aren't compared.", "r²SCAN+rVV10": -50.4, "r²SCAN": -34.1, "PBEsol": -41.7, "LDA": -160.4, "one-shot HSE06": 21.3}], "agreement": {"margin": 3.0, "all methods": {"on_each_member's_sign": {"agree": 1, "disagree": 1}, "on_each_pair's_order": {"agree": 1, "disagree": 0}}, "r²SCAN against r²SCAN+rVV10": {"on_each_member's_sign": {"agree": 2, "disagree": 0}, "on_each_pair's_order": {"agree": 1, "disagree": 0}, "mean_difference": -2.15, "mean_absolute_difference_as_percent_of_the_mean_size": 16.0, "mean_absolute_difference_in_changes_between_members_as_percent_of_their_mean_size": 16.0}, "PBEsol against r²SCAN+rVV10": {"on_each_member's_sign": {"agree": 2, "disagree": 0}, "on_each_pair's_order": {"agree": 1, "disagree": 0}, "mean_difference": -11.2, "mean_absolute_difference_as_percent_of_the_mean_size": 17.2, "mean_absolute_difference_in_changes_between_members_as_percent_of_their_mean_size": 17.2}, "LDA against r²SCAN+rVV10": {"on_each_member's_sign": {"agree": 2, "disagree": 0}, "on_each_pair's_order": {"agree": 1, "disagree": 0}, "mean_difference": -83.2, "mean_absolute_difference_as_percent_of_the_mean_size": 72.0, "mean_absolute_difference_in_changes_between_members_as_percent_of_their_mean_size": 23.2}, "one-shot HSE06 against r²SCAN+rVV10": {"on_each_member's_sign": {"agree": 1, "disagree": 1}, "on_each_pair's_order": {"agree": 1, "disagree": 0}, "mean_difference": 29.0, "mean_absolute_difference_as_percent_of_the_mean_size": 37.0, "mean_absolute_difference_in_changes_between_members_as_percent_of_their_mean_size": 37.0}}}, {"quantity": "the energy of the change from the bare film, against free H2O at 0 K, in eV for each (H2O taken up)", "methods_and_checks": ["Single points, in VASP unless another code is named, on r²SCAN+rVV10 structures that the learned potential PET-MAD searched, at 0 K with static nuclei. One-shot HSE06 is HSE06's energy and levels on r²SCAN+rVV10's orbitals, without self-consistency. r²SCAN+rVV10's adsorption energies of water, with no vibrations, against 10 heats measured on oxides' powders: 39% off on average (our mark is 25%), and 10 are too large in size; the changes between them are 59% off (mark 50%), and 26 of 33 go the right way. This missed our marks. r²SCAN+rVV10's adsorption energies of water and ammonia, with no vibrations, against 6 from thermal desorption off single faces of TiO2 and MgO: 24% off on average (our mark is 25%), and 5 are too large in size; the changes between them are 40% off (mark 50%), and 6 of 6 go the right way. This met our marks. r²SCAN+rVV10's surface energies with water, against 7 measured on powders: 62% off on average (our mark is 25%), and 0 are too large in size; the changes between them are 92% off (mark 50%), and 13 of 17 go the right way. This missed our marks. A search with twice the effort, from another seed, found a lower form, by over 0.02 J/m², in 3 of 34 films with an ending or moved ions that keep their phase. The largest gain was 0.09 J/m², or 8% of their mean surface energy. The records give the forms so found, but a film with no such start may have missed as much."], "members": [{"member": "2 × (H2O taken up) on each face", "note": "The bare film that its change counts from is only metastable, 0.07 J/m² over one that has left the phase, in r²SCAN+rVV10.", "r²SCAN+rVV10": -2.557, "r²SCAN": -2.368, "PBEsol": -2.201, "LDA": -2.621, "one-shot HSE06": -2.102}, {"member": "5 × (H2O taken up) on each face", "note": "The bare film that its change counts from is only metastable, 0.07 J/m² over one that has left the phase, in r²SCAN+rVV10. Some of its molecules are on no cation, and its levels depend on how those are turned, so they aren't compared.", "r²SCAN+rVV10": -1.577, "r²SCAN": -1.413, "PBEsol": -1.34, "LDA": -1.732, "one-shot HSE06": -1.191}], "agreement": {"margin": 0.03, "all methods": {"on_each_member's_sign": {"agree": 2, "disagree": 0}, "on_each_pair's_order": {"agree": 1, "disagree": 0}}, "r²SCAN against r²SCAN+rVV10": {"on_each_member's_sign": {"agree": 2, "disagree": 0}, "on_each_pair's_order": {"agree": 1, "disagree": 0}, "mean_difference": 0.176, "mean_absolute_difference_as_percent_of_the_mean_size": 8.5, "mean_absolute_difference_in_changes_between_members_as_percent_of_their_mean_size": 2.6}, "PBEsol against r²SCAN+rVV10": {"on_each_member's_sign": {"agree": 2, "disagree": 0}, "on_each_pair's_order": {"agree": 1, "disagree": 0}, "mean_difference": 0.296, "mean_absolute_difference_as_percent_of_the_mean_size": 14.3, "mean_absolute_difference_in_changes_between_members_as_percent_of_their_mean_size": 12.1}, "LDA against r²SCAN+rVV10": {"on_each_member's_sign": {"agree": 2, "disagree": 0}, "on_each_pair's_order": {"agree": 1, "disagree": 0}, "mean_difference": -0.11, "mean_absolute_difference_as_percent_of_the_mean_size": 5.3, "mean_absolute_difference_in_changes_between_members_as_percent_of_their_mean_size": 9.3}, "one-shot HSE06 against r²SCAN+rVV10": {"on_each_member's_sign": {"agree": 2, "disagree": 0}, "on_each_pair's_order": {"agree": 1, "disagree": 0}, "mean_difference": 0.42, "mean_absolute_difference_as_percent_of_the_mean_size": 20.3, "mean_absolute_difference_in_changes_between_members_as_percent_of_their_mean_size": 7.0}}}]}